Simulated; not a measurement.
{"formula": "La3CeO6", "space_group": "R-3", "property": "electric field gradients and quadrupole couplings", "method": {"name": "r²SCAN+U (U = 1 eV on Ce)", "program": "dft", "known_error": "In our tests on 74 crystals, none a known magnet or with a U, 83 quadrupole couplings lay typically 10% from the measured ones, but small ones can be far off, and in four salts with nearly degenerate d orbitals Fe's Mössbauer splittings were mostly 1.6 to 3 times too large."}, "notes": ["The gradients are for atoms at rest. Vzz is the tensor's principal value of largest size. A coupling is the size of eQVzz/h, for the isotope's tabulated quadrupole moment Q (Stone, IAEA, INDC(NDS)-0833, 2021). A site's number counts its element's sites in the structure's order.", "Spin–orbit coupling is left out, which can move the gradients at and beside Ce. In our tests it moved some heavy elements' by next to nothing, and Bi's in Bi₂Se₃ by over half.", "The gradients are those of the magnetic state, whose order, uneven filling of the orbitals or slight distortion can give a site a gradient or an asymmetry that the structure's symmetry forbids. Where it makes a site's atoms differ, the largest is given. An NQR line leaves out the hyperfine field of that order, which would split it.", "The remaining notes are on the crystal's structure and ground state.", "In our tests on UO₂, CeO₂ and CeF₃, the gap in r²SCAN+U was about 1 to 3 eV too narrow (against the measured gaps in Chen and Kaltsoyannis, J. Phys. Chem. C 126, 11426, 2022; Lukens et al., Chemical Science, 2023; and Itoh et al., Journal of Luminescence, 2009).", "r²SCAN+U can choose the wrong magnetic order, or give one to a crystal that really has none."], "caution": "The crystal's structure or ground state is in some doubt; see the notes after the results.", "structure": {"cell": {"a": 10.258, "c": 12.032}, "sites": [["La", "18f", 0.0369, 0.2653, 0.2112], ["Ce", "3a", 0, 0, 0], ["Ce", "3b", 0, 0, 0.5], ["O", "18f", 0.0279, 0.1867, 0.8703], ["O", "18f", 0.0293, 0.2195, 0.4052]], "relaxed_in": "r²SCAN+U (U = 1 eV on Ce)", "starting_structure": "a calculated one from the Alexandria database"}, "values": {"sites": {"La": {"Vzz_1e21_V_per_m2": -15.0, "asymmetry": 0.4, "Vzz_axis": "at 79° to its shortest bond (to O)", "isotope": "139La", "quadrupole_coupling_size_MHz": 74.9, "highest_NQR_line_MHz": 15.8}, "Ce1": {"Vzz_1e21_V_per_m2": null}, "Ce2": {"Vzz_1e21_V_per_m2": null}, "O1": {"Vzz_1e21_V_per_m2": -1.91, "asymmetry": 0.32, "isotope": "17O", "quadrupole_coupling_size_MHz": 1.18, "highest_NQR_line_MHz": 0.347}, "O2": {"Vzz_1e21_V_per_m2": -0.91, "asymmetry": 0.56, "isotope": "17O", "quadrupole_coupling_size_MHz": 0.566, "highest_NQR_line_MHz": 0.161}}}, "ground_state": {"method": "r²SCAN+U", "program": "dft", "energy_above_hull_meV_per_atom": 17, "magnetic_order": "ferromagnetic", "kind_of_order_is_decided_in_this_method": false}, "notes_on_the_results": {"notes": ["In 10²¹ V/m², Vzz comes out as −17.6 (asymmetry 0.00) at Ce1 and +16.9 (asymmetry 0.00) at Ce2. That isn't given as a value, since the f shell may be partly filled, and this calculation can't be relied on for which of its orbitals are filled.", "The remaining notes are on the crystal's structure and ground state.", "Another structure of this formula, one built by analogy in space group P1, lies 16 meV per atom below the crystal.", "The magnetic order is undecided, since the lowest states are too close to rank with confidence.", "The electrons with a U may settle in several states, and this is the lowest that a search found in this cell."]}, "run_times": {"this_property": ["r²SCAN+U single point with electric field gradients (20 atoms, 128 k-points, spin-polarised): 37 s on 16 vCPUs (Intel Xeon)."]}}